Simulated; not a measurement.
{"formula": "Tl3Fe2Br8", "space_group": "P1", "property": "band gap", "method": {"name": "HSE06, without phonons or spin–orbit coupling, but for the values that name the coupling", "program": "dft", "known_error": "In our tests on 44 magnetic insulators of 3d metals, HSE06 missed the measured gap, mostly an edge of absorption, by 0.7 eV on average, and was usually too wide."}, "notes": ["Whether the gap is direct is judged in the zone of the magnetic cell, which is twice as large as the crystal's primitive cell and folds its bands.", "That is with the moments along c, and is only an estimate, since a magnet's band edges may be other states in the two methods.", "The remaining notes are on the crystal's structure and ground state.", "r²SCAN+U+rVV10 can choose the wrong magnetic order, or give one to a crystal that really has none.", "With a U, an order of the d orbitals can distort a crystal far more than it really does."], "values": {"band_gap_eV": 1.7, "gap_type": "indirect, but nearly direct", "least_direct_gap_eV": 1.72, "band_gap_with_spin_orbit_eV": 1.68, "sizes_of_the_largest_moments_within_atomic_spheres_μB": {"Fe": 3.91, "Br": 0.14}}, "structure": {"cell": {"a": 7.659, "b": 7.869, "c": 8.365, "alpha": 70.95, "beta": 74.88, "gamma": 65.96}, "sites": [["Tl", "1a", 0, 0, 0], ["Tl", "1a", 0.2205, 0.4934, 0.0749], ["Tl", "1a", 0.6097, 0.3573, 0.5568], ["Fe", "1a", 0.329, 0.948, 0.3719], ["Fe", "1a", 0.9027, 0.591, 0.7062], ["Br", "1a", 0.0188, 0.1634, 0.305], ["Br", "1a", 0.2096, 0.3143, 0.7811], ["Br", "1a", 0.3218, 0.7956, 0.6627], ["Br", "1a", 0.4421, 0.7265, 0.2033], ["Br", "1a", 0.522, 0.1396, 0.2985], ["Br", "1a", 0.6912, 0.4044, 0.8956], ["Br", "1a", 0.7721, 0.8907, 0.7938], ["Br", "1a", 0.9065, 0.6414, 0.4026]], "relaxed_in": "r²SCAN+U+rVV10 (U = 2.5 eV on Fe)", "starting_structure": "a calculated one from the Alexandria database"}, "ground_state": {"method": "r²SCAN+U+rVV10", "program": "dft", "energy_above_hull_meV_per_atom": 62, "band_gap_eV": 1.19, "band_gap_with_spin_orbit_eV": 1.17, "magnetic_order": "antiferromagnetic"}, "notes_on_the_results": {"notes": ["The gap with spin–orbit coupling is HSE06's, less the 0.02 eV that the coupling takes from the gap in r²SCAN+U+rVV10 on this structure.", "The remaining notes are on the crystal's structure and ground state.", "The crystal's relaxation began in space group C2/m with 13 atoms in the primitive cell, and didn't keep that symmetry."]}, "run_times": {"this_property": ["HSE06 single point with band energies (26 atoms, 8 k-points, bands at 5 k-points, spin-polarised): 77 s on 32 vCPUs (AMD EPYC)."]}}